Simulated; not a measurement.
{"material": "AlSb/Cd₀.₆₈₇₅Mg₀.₃₁₂₅Se₀.₈₇₅Te₀.₁₂₅ on GaSb(110)", "family": "junctions between semiconductors of different families", "design": {"substrate": "GaSb", "face": "110", "first": "AlSb", "second": "Cd0.6875Mg0.3125Se0.875Te0.125"}, "junction": "AlSb/Cd₀.₆₈₇₅Mg₀.₃₁₂₅Se₀.₈₇₅Te₀.₁₂₅ on GaSb(110)", "substrate": "GaSb", "face": "110", "method": "VASP. Each layer is strained to the substrate's lattice and relaxed in r²SCAN+rVV10. Its band edges are HSE06's, plus the shift that spin–orbit coupling gives the valence edge in r²SCAN. A superlattice of the two, relaxed in r²SCAN, lines them up. An alloy's conduction edge is the centre of its lowest unfolded valley. Its valence edge comes from the centre of its cell's three top levels, split again by the standard three-band formula, with its parents' calculated splitting under this strain and the cell's own strength of spin–orbit coupling.", "check_against_measurements": {"summary": "Against 14 measured junctions between families, the barrier for holes missed by 0.38 eV on average and by up to 0.75. Ten have germanium or its tin alloy as one side, six of them from one laboratory, and all ten steps came out too large in size. Only two join a III–V to a II–VI, and both came out about 0.2 eV too small. The other two, with silicon and copper chloride, came out 0.6 eV too small, and silicon-rich layers were left out of these rules after that was seen. Ten were measured on (001), where the offset depends on the interface's make-up, and all were calculated on (110). Barriers for electrons missed by 0.34 on average, their changes were no better than predicting none, and the gaps weren't scored.", "properties": {"barrier for holes": {"bar": "missed, with values 0.38 eV off on average against a bar of 0.34, though its error in a change is 0.17 where predicting no change has 0.49", "least_change_taken_as_resolved": "0.65 eV"}}, "failed": {"barrier for electrons": "an error in a change of 0.34 eV, against a bar of 0.17 and 0.33 for predicting no change"}}, "limits": "The atoms are at rest and the interfaces abrupt. Each layer is taken as coherent and uniform, whether or not it could be grown so. This method's gaps are mostly too small, by up to about 0.3 eV in cubic III–V compounds, 0.5 in cubic II–VI ones and 0.9 in ZnO, so it can close a narrow gap that is really open. Real interfaces between families mix and dope each other, which is left out. Against the centre of the top levels in cells of 256 atoms, in r²SCAN without spin–orbit coupling, an alloy's valence edge was mostly within 0.04 eV, but up to 0.12 too low in alloys of very unlike anions, whose highest, partly localised level lay up to 0.18 above it. The small cell also mixes the valleys, so the conduction edge can lie 0.3 eV above the cell's lowest level, and is then uncertain by about 0.1.", "definition": "A barrier is the step in energy that a carrier meets in passing from the first layer into the second, as the mean of the superlattice's two interfaces. For electrons it is the second layer's conduction edge less the first's, and for holes the first layer's valence edge less the second's.", "barriers_eV": {"HSE06": {"electrons": -0.999, "holes": 1.29}, "HSE06 with spin–orbit coupling": {"electrons": -0.999, "holes": 1.329}}, "alignment_as_calculated": "of type II, with electrons in the second layer and holes in the first, whose edges lie 0.43 eV apart (within the method's error of touching)", "first_layer": {"material": "AlSb", "cell": "four atoms", "unstrained_a_by_Vegards_law_A": 6.165, "mean_strain_in_plane_percent": -0.91, "strain_along_growth_axis_percent": 0.58, "mean_tensile_stress_in_plane_GPa": -1.1, "mean_bond_lengths_A": {"Al–Sb": 2.659}, "band_gap_eV": {"HSE06": 1.627, "HSE06 with spin–orbit coupling": 1.433}, "HSE06_valleys_above_conduction_edge_eV": {"X": [0.08, 0.08, -0.0], "Δ": [0.07, 0.07, 0.0], "L": [0.34, 0.34, 0.2, 0.2], "Γ": [0.64]}, "r2SCAN_splitting_of_top_two_valence_bands_eV": 0.077, "structure_before_relaxing": {"cell_A": [[4.32, 0.0, 0.0], [0.0, 6.109, 0.0], [0.0, 0.0, 4.383]], "symbols": ["Al", "Sb", "Al", "Sb"], "positions_A": [[0.0, 0.0, 1.096], [0.0, 1.527, 3.287], [2.16, 3.054, 3.287], [2.16, 4.582, 1.096]]}, "structure_after_relaxing": {"cell_A": [[4.32, 0.0, 0.0], [0.0, 6.109, 0.0], [0.0, 0.0, 4.385]], "symbols": ["Al", "Sb", "Al", "Sb"], "positions_A": [[-0.0, 0.007, 1.096], [0.0, 1.52, 3.288], [2.16, 3.062, 3.288], [2.16, 4.575, 1.096]]}}, "second_layer": {"material": "Cd0.6875Mg0.3125Se0.875Te0.125", "cell": "one special quasirandom structure of 32 atoms", "unstrained_a_by_Vegards_law_A": 6.114, "mean_strain_in_plane_percent": -0.08, "strain_along_growth_axis_percent": 0.09, "mean_tensile_stress_in_plane_GPa": -0.0, "mean_bond_lengths_A": {"Cd–Se": 2.654, "Cd–Te": 2.781, "Mg–Se": 2.578, "Mg–Te": 2.752}, "band_gap_eV": {"HSE06": 1.918, "HSE06 with spin–orbit coupling": 1.763}, "HSE06_valleys_above_conduction_edge_eV": {"Γ": [0.0], "L": [1.67, 1.65, 1.59, 1.59], "X": [1.92, 1.9, 1.9], "Δ": [2.04, 2.04, 2.03]}, "splitting_of_top_two_valence_bands_from_its_parents_under_this_strain_eV": 0.005, "small_cells_own_highest_level_above_the_valence_edge_eV": 0.057, "structure_before_relaxing": {"cell_A": [[8.639, 0.0, 0.0], [0.0, 12.218, 0.0], [0.0, 0.0, 8.651]], "symbols": ["Cd", "Se", "Cd", "Se", "Cd", "Se", "Cd", "Se", "Cd", "Se", "Mg", "Te", "Cd", "Se", "Mg", "Se", "Cd", "Se", "Cd", "Se", "Mg", "Te", "Cd", "Se", "Mg", "Se", "Mg", "Se", "Cd", "Se", "Cd", "Se"], "positions_A": [[0.0, 0.0, 1.081], [0.0, 1.527, 3.244], [2.16, 3.054, 3.244], [2.16, 4.582, 1.081], [0.0, 0.0, 5.407], [0.0, 1.527, 7.569], [2.16, 3.054, 7.569], [2.16, 4.582, 5.407], [0.0, 6.109, 1.081], [0.0, 7.636, 3.244], [2.16, 9.164, 3.244], [2.16, 10.691, 1.081], [0.0, 6.109, 5.407], [0.0, 7.636, 7.569], [2.16, 9.164, 7.569], [2.16, 10.691, 5.407], [4.32, 0.0, 1.081], [4.32, 1.527, 3.244], [6.48, 3.054, 3.244], [6.48, 4.582, 1.081], [4.32, 0.0, 5.407], [4.32, 1.527, 7.569], [6.48, 3.054, 7.569], [6.48, 4.582, 5.407], [4.32, 6.109, 1.081], [4.32, 7.636, 3.244], [6.48, 9.164, 3.244], [6.48, 10.691, 1.081], [4.32, 6.109, 5.407], [4.32, 7.636, 7.569], [6.48, 9.164, 7.569], [6.48, 10.691, 5.407]]}, "structure_after_relaxing": {"cell_A": [[8.639, 0.0, 0.0], [0.0, 12.218, 0.0], [0.0, 0.0, 8.654]], "symbols": ["Cd", "Se", "Cd", "Se", "Cd", "Se", "Cd", "Se", "Cd", "Se", "Mg", "Te", "Cd", "Se", "Mg", "Se", "Cd", "Se", "Cd", "Se", "Mg", "Te", "Cd", "Se", "Mg", "Se", "Mg", "Se", "Cd", "Se", "Cd", "Se"], "positions_A": [[-0.076, 0.051, 1.088], [-0.012, 1.548, 3.27], [2.166, 3.06, 3.242], [2.198, 4.66, 1.114], [0.004, -0.052, 5.403], [-0.013, 1.535, 7.55], [2.09, 3.144, 7.592], [2.143, 4.624, 5.39], [0.011, 6.171, 1.107], [-0.024, 7.717, 3.261], [2.177, 9.027, 3.353], [2.136, 10.579, 1.091], [-0.01, 6.157, 5.389], [0.026, 7.671, 7.56], [2.179, 9.075, 7.443], [2.195, 10.608, 5.381], [4.391, -0.018, 1.179], [4.331, 1.517, 3.324], [6.472, 3.084, 3.249], [6.45, 4.676, 1.113], [4.32, -0.143, 5.283], [4.335, 1.497, 7.506], [6.551, 3.172, 7.588], [6.49, 4.633, 5.392], [4.318, 6.139, 1.095], [4.344, 7.642, 3.207], [6.464, 9.13, 3.239], [6.497, 10.609, 1.139], [4.324, 6.134, 5.403], [4.288, 7.607, 7.614], [6.457, 9.163, 7.561], [6.452, 10.635, 5.337]]}}, "superlattice_before_relaxing": {"cell_A": [[8.639, 0.0, 0.0], [0.0, 12.218, 0.0], [0.0, 0.0, 34.846]], "symbols": ["Al", "Sb", "Al", "Sb", "Al", "Sb", "Al", "Sb", "Al", "Sb", "Al", "Sb", "Al", "Sb", "Al", "Sb", "Al", "Sb", "Al", "Sb", "Al", "Sb", "Al", "Sb", "Al", "Sb", "Al", "Sb", "Al", "Sb", "Al", "Sb", "Al", "Sb", "Al", "Sb", "Al", "Sb", "Al", "Sb", "Al", "Sb", "Al", "Sb", "Al", "Sb", "Al", "Sb", "Al", "Sb", "Al", "Sb", "Al", "Sb", "Al", "Sb", "Al", "Sb", "Al", "Sb", "Al", "Sb", "Al", "Sb", "Cd", "Se", "Cd", "Se", "Cd", "Se", "Cd", "Se", "Cd", "Se", "Mg", "Te", "Cd", "Se", "Mg", "Se", "Cd", "Se", "Cd", "Se", "Mg", "Te", "Cd", "Se", "Mg", "Se", "Mg", "Se", "Cd", "Se", "Cd", "Se", "Cd", "Se", "Cd", "Se", "Cd", "Se", "Cd", "Se", "Cd", "Se", "Mg", "Te", "Cd", "Se", "Mg", "Se", "Cd", "Se", "Cd", "Se", "Mg", "Te", "Cd", "Se", "Mg", "Se", "Mg", "Se", "Cd", "Se", "Cd", "Se"], "positions_A": [[0.0, 0.007, 1.096], [0.0, 1.52, 3.288], [2.16, 3.062, 3.288], [2.16, 4.575, 1.096], [0.0, 0.007, 5.481], [0.0, 1.52, 7.673], [2.16, 3.062, 7.673], [2.16, 4.575, 5.481], [0.0, 0.007, 9.865], [0.0, 1.52, 12.058], [2.16, 3.062, 12.058], [2.16, 4.575, 9.865], [0.0, 0.007, 14.25], [0.0, 1.52, 16.442], [2.16, 3.062, 16.442], [2.16, 4.575, 14.25], [0.0, 6.116, 1.096], [0.0, 7.629, 3.288], [2.16, 9.171, 3.288], [2.16, 10.684, 1.096], [0.0, 6.116, 5.481], [0.0, 7.629, 7.673], [2.16, 9.171, 7.673], [2.16, 10.684, 5.481], [0.0, 6.116, 9.865], [0.0, 7.629, 12.058], [2.16, 9.171, 12.058], [2.16, 10.684, 9.865], [0.0, 6.116, 14.25], [0.0, 7.629, 16.442], [2.16, 9.171, 16.442], [2.16, 10.684, 14.25], [4.32, 0.007, 1.096], [4.32, 1.52, 3.288], [6.48, 3.062, 3.288], [6.48, 4.575, 1.096], [4.32, 0.007, 5.481], [4.32, 1.52, 7.673], [6.48, 3.062, 7.673], [6.48, 4.575, 5.481], [4.32, 0.007, 9.865], [4.32, 1.52, 12.058], [6.48, 3.062, 12.058], [6.48, 4.575, 9.865], [4.32, 0.007, 14.25], [4.32, 1.52, 16.442], [6.48, 3.062, 16.442], [6.48, 4.575, 14.25], [4.32, 6.116, 1.096], [4.32, 7.629, 3.288], [6.48, 9.171, 3.288], [6.48, 10.684, 1.096], [4.32, 6.116, 5.481], [4.32, 7.629, 7.673], [6.48, 9.171, 7.673], [6.48, 10.684, 5.481], [4.32, 6.116, 9.865], [4.32, 7.629, 12.058], [6.48, 9.171, 12.058], [6.48, 10.684, 9.865], [4.32, 6.116, 14.25], [4.32, 7.629, 16.442], [6.48, 9.171, 16.442], [6.48, 10.684, 14.25], [8.563, 0.051, 18.627], [8.628, 1.548, 20.809], [2.166, 3.06, 20.781], [2.198, 4.66, 18.653], [0.004, 12.166, 22.941], [8.626, 1.535, 25.088], [2.09, 3.144, 25.131], [2.143, 4.624, 22.928], [0.011, 6.171, 18.645], [8.616, 7.717, 20.8], [2.177, 9.027, 20.892], [2.136, 10.579, 18.63], [8.629, 6.157, 22.928], [0.026, 7.671, 25.098], [2.179, 9.075, 24.982], [2.195, 10.608, 22.92], [4.391, 12.2, 18.717], [4.331, 1.517, 20.862], [6.472, 3.084, 20.788], [6.45, 4.676, 18.652], [4.32, 12.075, 22.821], [4.335, 1.497, 25.045], [6.551, 3.172, 25.126], [6.49, 4.633, 22.931], [4.318, 6.139, 18.633], [4.344, 7.642, 20.746], [6.464, 9.13, 20.778], [6.497, 10.609, 18.678], [4.324, 6.134, 22.942], [4.288, 7.607, 25.152], [6.457, 9.163, 25.099], [6.452, 10.635, 22.875], [8.563, 0.051, 27.281], [8.628, 1.548, 29.463], [2.166, 3.06, 29.435], [2.198, 4.66, 27.307], [0.004, 12.166, 31.595], [8.626, 1.535, 33.742], [2.09, 3.144, 33.785], [2.143, 4.624, 31.582], [0.011, 6.171, 27.299], [8.616, 7.717, 29.454], [2.177, 9.027, 29.546], [2.136, 10.579, 27.284], [8.629, 6.157, 31.582], [0.026, 7.671, 33.752], [2.179, 9.075, 33.636], [2.195, 10.608, 31.574], [4.391, 12.2, 27.371], [4.331, 1.517, 29.516], [6.472, 3.084, 29.442], [6.45, 4.676, 27.306], [4.32, 12.075, 31.475], [4.335, 1.497, 33.698], [6.551, 3.172, 33.78], [6.49, 4.633, 31.585], [4.318, 6.139, 27.287], [4.344, 7.642, 29.4], [6.464, 9.13, 29.432], [6.497, 10.609, 27.331], [4.324, 6.134, 31.596], [4.288, 7.607, 33.806], [6.457, 9.163, 33.753], [6.452, 10.635, 31.529]]}, "superlattice_after_relaxing": {"cell_A": [[8.639, 0.0, 0.0], [0.0, 12.218, 0.0], [0.0, 0.0, 34.846]], "symbols": ["Al", "Sb", "Al", "Sb", "Al", "Sb", "Al", "Sb", "Al", "Sb", "Al", "Sb", "Al", "Sb", "Al", "Sb", "Al", "Sb", "Al", "Sb", "Al", "Sb", "Al", "Sb", "Al", "Sb", "Al", "Sb", "Al", "Sb", "Al", "Sb", "Al", "Sb", "Al", "Sb", "Al", "Sb", "Al", "Sb", "Al", "Sb", "Al", "Sb", "Al", "Sb", "Al", "Sb", "Al", "Sb", "Al", "Sb", "Al", "Sb", "Al", "Sb", "Al", "Sb", "Al", "Sb", "Al", "Sb", "Al", "Sb", "Cd", "Se", "Cd", "Se", "Cd", "Se", "Cd", "Se", "Cd", "Se", "Mg", "Te", "Cd", "Se", "Mg", "Se", "Cd", "Se", "Cd", "Se", "Mg", "Te", "Cd", "Se", "Mg", "Se", "Mg", "Se", "Cd", "Se", "Cd", "Se", "Cd", "Se", "Cd", "Se", "Cd", "Se", "Cd", "Se", "Cd", "Se", "Mg", "Te", "Cd", "Se", "Mg", "Se", "Cd", "Se", "Cd", "Se", "Mg", "Te", "Cd", "Se", "Mg", "Se", "Mg", "Se", "Cd", "Se", "Cd", "Se"], "positions_A": [[0.028, 0.135, 1.064], [0.001, 1.711, 3.229], [2.154, 3.264, 3.313], [2.146, 4.765, 1.126], [-0.002, 0.202, 5.444], [-0.002, 1.709, 7.651], [2.16, 3.249, 7.706], [2.162, 4.757, 5.512], [-0.0, 0.191, 9.842], [0.003, 1.693, 12.041], [2.158, 3.244, 12.098], [2.158, 4.764, 9.9], [-0.005, 0.205, 14.25], [-0.014, 1.729, 16.424], [2.166, 3.223, 16.491], [2.166, 4.762, 14.298], [0.004, 6.302, 1.081], [0.004, 7.813, 3.279], [2.152, 9.368, 3.315], [2.139, 10.77, 1.081], [-0.003, 6.287, 5.463], [-0.002, 7.814, 7.649], [2.159, 9.355, 7.679], [2.161, 10.881, 5.499], [-0.001, 6.309, 9.845], [0.002, 7.826, 12.03], [2.159, 9.372, 12.072], [2.158, 10.867, 9.869], [-0.005, 6.289, 14.194], [-0.019, 7.78, 16.369], [2.192, 9.215, 16.362], [2.163, 10.878, 14.279], [4.289, 0.063, 1.178], [4.316, 1.719, 3.264], [6.483, 3.261, 3.296], [6.491, 4.78, 1.122], [4.319, 0.207, 5.467], [4.32, 1.71, 7.667], [6.478, 3.251, 7.696], [6.475, 4.751, 5.499], [4.319, 0.186, 9.847], [4.317, 1.7, 12.033], [6.481, 3.232, 12.075], [6.48, 4.764, 9.889], [4.325, 0.205, 14.228], [4.335, 1.719, 16.402], [6.475, 3.253, 16.461], [6.474, 4.761, 14.26], [4.312, 6.273, 1.055], [4.313, 7.818, 3.244], [6.485, 9.346, 3.34], [6.497, 10.843, 1.163], [4.32, 6.3, 5.446], [4.32, 7.812, 7.648], [6.478, 9.359, 7.701], [6.477, 10.878, 5.513], [4.319, 6.308, 9.851], [4.317, 7.827, 12.042], [6.48, 9.365, 12.107], [6.48, 10.866, 9.899], [4.326, 6.315, 14.228], [4.339, 7.699, 16.476], [6.45, 9.288, 16.486], [6.477, 10.87, 14.324], [8.547, -0.014, 18.547], [8.628, 1.333, 20.852], [2.169, 2.824, 20.761], [2.194, 4.459, 18.609], [0.004, 11.961, 22.982], [8.627, 1.342, 25.116], [2.1, 2.949, 25.093], [2.146, 4.429, 22.885], [0.007, 6.073, 18.523], [8.621, 7.511, 20.783], [2.166, 8.836, 20.87], [2.161, 10.517, 18.661], [8.633, 5.972, 22.929], [0.025, 7.479, 25.103], [2.175, 8.877, 24.983], [2.194, 10.397, 22.911], [4.412, 12.213, 18.531], [4.338, 1.301, 20.858], [6.477, 2.858, 20.772], [6.449, 4.467, 18.595], [4.318, 11.862, 22.812], [4.339, 1.283, 25.039], [6.546, 2.98, 25.097], [6.492, 4.443, 22.894], [4.319, 5.967, 18.67], [4.342, 7.459, 20.771], [6.478, 8.928, 20.735], [6.477, 10.476, 18.626], [4.324, 5.945, 22.966], [4.285, 7.42, 25.167], [6.455, 8.979, 25.079], [6.451, 10.427, 22.835], [8.569, -0.146, 27.311], [8.628, 1.36, 29.493], [2.168, 2.874, 29.398], [2.204, 4.472, 27.271], [-0.0, 11.948, 31.608], [8.645, 1.334, 33.78], [2.087, 3.049, 33.826], [2.144, 4.435, 31.548], [0.014, 5.985, 27.313], [8.619, 7.508, 29.494], [2.171, 8.825, 29.564], [2.138, 10.37, 27.295], [8.63, 5.956, 31.641], [0.025, 7.55, 33.817], [2.166, 9.032, 33.761], [2.194, 10.403, 31.582], [4.391, 12.003, 27.387], [4.331, 1.325, 29.535], [6.471, 2.905, 29.419], [6.445, 4.491, 27.28], [4.315, 11.867, 31.483], [4.318, 1.327, 33.704], [6.555, 3.031, 33.851], [6.493, 4.428, 31.583], [4.317, 5.957, 27.299], [4.343, 7.447, 29.418], [6.474, 8.919, 29.419], [6.5, 10.406, 27.324], [4.327, 5.927, 31.616], [4.289, 7.525, 33.795], [6.465, 9.153, 33.843], [6.444, 10.438, 31.484]]}, "run_times": ["r²SCAN+rVV10 relaxation of a strained layer in VASP, 2 runs (4 to 32 atoms): 119 to 2,617 s each on 16 vCPUs (AMD EPYC, Intel Xeon).", "r²SCAN and HSE06 levels of a strained layer in VASP, 2 runs (4 to 32 atoms): 63 to 1,469 s each on 16 vCPUs (AMD EPYC, Intel Xeon).", "r²SCAN levels of a strained layer, without and with spin–orbit coupling, in VASP, 2 runs (4 to 32 atoms): 42 to 1,090 s each on 16 vCPUs (Intel Xeon).", "r²SCAN relaxation of the superlattice in VASP (128 atoms): 3,696 s on 60 vCPUs (Intel Xeon)."]}